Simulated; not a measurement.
{"formula": "Ba2Ca3Pd2", "space_group": "C2/m", "property": "orbital make-up of the electronic states", "method": {"name": "r²SCAN, with Löwdin's projections of the states", "program": "our DFT code", "known_error": "In our tests on 61 crystals, our DFT code and VASP agreed within 0.05 eV on a centre and 1 point on a share nine times in ten, but another choice of orbitals often changes a share by 10 to 60% of itself, and typically moves a centre by 0.1 eV, or by 0.3 for an early metal's d and 0.7 for a metal's p."}, "notes": ["Our DFT code projects the states on free atoms' orbitals, made orthogonal by Löwdin's method, and our own script averages over energy, so counts and shares are approximate.", "A shell's centre is the mean energy of the middle 80% of its filled states, over all its element's atoms, and its marks are the means around their 10% and 90% points. Its count includes its share of the bonds, so a formally empty shell has one too.", "Energies are from the Fermi level, and states are counted down to −12 eV, or −17 for Ba 5p. A shell may have gaps between its marks, so its centre is a mean and needn't be a level. Weight in a distant band can pull a mark far out, and the centre too.", "Densities of states are of both spins, and are converged to about 5%, except beside narrow peaks and in dips. Those at the Fermi level are averaged over about 0.1 eV, so beside a steep edge they take in its tail.", "The rest of the states lies in shells that aren't named, such as most elements' outer s, or in no orbital, as between the atoms. Most metals' empty p shells aren't projected on, so their neighbours' counts and shares take in part of that weight.", "The empty d shells of Ba and Ca are projected on for the shares, and not for the counts.", "The d shells of Ba and Ca are wide enough to take in part of the neighbours' states, so their weight at the Fermi level can be too high.", "These states are calculated without spin–orbit coupling, which would split Ba 5p."], "structure": {"cell": {"a": 13.387, "b": 4.252, "c": 9.694, "beta": 116.64}, "sites": [["Ba", "4i", 0.3354, 0, 0.2092], ["Ca", "2a", 0, 0, 0], ["Ca", "4i", 0.1303, 0, 0.4237], ["Pd", "4i", 0.3356, 0, 0.7624]], "relaxed_in": "r²SCAN", "starting_structure": "a calculated one from the Alexandria database"}, "values": {"filled_shells": {"Ba 5p": {"electrons_per_atom": 6.0, "centre_eV": -14.27, "lower_mark_eV": -14.5, "upper_mark_eV": -14.1}, "Pd 4d": {"electrons_per_atom": 9.7, "centre_eV": -2.86, "lower_mark_eV": -3.1, "upper_mark_eV": -2.6}}, "states_at_the_fermi_level_per_eV_per_atom": 0.54, "mean_states_per_eV_per_atom_in_ranges_from_the_fermi_level": {"−1.5 to 0 eV": 0.53, "−0.3 to 0 eV": 0.58, "0 to 0.3 eV": 0.72, "0 to 1.5 eV": 1.15}, "shares_at_the_fermi_level_percent": {"Ba 5d": 42, "Ca 3d": 24, "Pd 4d": 3, "the rest": 30}, "states_at_the_fermi_level_per_eV_per_atom_of_its_element": {"Ba 5d": 0.8, "Ca 3d": 0.3, "Pd 4d": 0.064}}, "ground_state": {"method": "r²SCAN", "program": "our DFT code", "energy_above_hull_meV_per_atom": 48, "magnetic_order": "none"}, "notes_on_the_results": {"notes": ["Within 1.5 eV of the Fermi level the density of states, per eV and atom and averaged over about 0.1 eV, is highest (1.71) at +0.85 eV. Within 1.5 eV of the Fermi level it is lowest (0.19) at the lower end of that range."]}, "run_times": {"this_property": ["Our DFT code, r²SCAN single point with density of states, 2 runs (7 atoms, 9×9×9 k-mesh, 17×17×17 k-mesh for the density of states): 79 to 94 s each on 16 vCPUs (AMD EPYC).", "Of these, the runs added for the analysis of the shells (methods run: r²SCAN) used 25 vCPU-minutes.", "Of these, the runs added for the analysis of the Fermi level (methods run: r²SCAN) used 21 vCPU-minutes.", "A calculation may also rest on runs that weren't added for it."]}}